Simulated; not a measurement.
{"formula": "PtTeS", "space_group": "C2/m", "property": "band gap", "method": {"name": "HSE06, without phonons or spin–orbit coupling, but for the values that name the coupling", "program": "dft", "known_error": "In our tests HSE06 closed several narrow gaps, of up to 0.3 eV, and an optical one of 0.75 eV. A zero can also be false where the real crystal has a lower symmetry."}, "notes": ["The calculation keeps the crystal's symmetry, so it could miss a gap that needs orbitals or charges to order, or atoms to pair."], "values": {"band_gap_eV": 0.0, "band_gap_with_spin_orbit_eV": 0.0}, "structure": {"cell": {"a": 12.067, "b": 3.815, "c": 6.567, "beta": 120.87}, "sites": [["Pt", "4i", 0.2496, 0, 0.2639], ["Te", "4i", 0.1166, 0, 0.7922], ["S", "4i", 0.3671, 0, 0.6954]], "relaxed_in": "r²SCAN+rVV10", "starting_structure": "a calculated one from the Alexandria database"}, "ground_state": {"method": "r²SCAN+rVV10", "program": "dft", "energy_above_hull_meV_per_atom": 36, "band_gap_eV": 0.0, "band_gap_with_spin_orbit_eV": 0.0, "magnetic_order": "none"}, "notes_on_the_results": {"notes": ["The valence and conduction bands overlap, by at least 0.44 eV.", "When HSE06 is made self-consistent with spin–orbit coupling, any gap is still under 0.05 eV."]}, "run_times": {"this_property": ["HSE06 single point with band energies (6 atoms, 135 k-points, bands at 8 k-points): 24 s on 16 vCPUs (AMD EPYC).", "HSE06 single point (6 atoms, 135 k-points): 19 s on 16 vCPUs (Intel Xeon).", "HSE06+SOC single point with band energies (6 atoms, 135 k-points, bands at 2 k-points): 3.2 min on 16 vCPUs (Intel Xeon).", "Together these used 63 vCPU-minutes."]}}